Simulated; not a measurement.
{"material": "amorphous In₂O₃", "defect": "H in place of O", "method": "These results are calculated by density functional theory, in the hybrid HSE06 unless a key names another functional. The film is modelled by 6 periodic cells, with no surface, which were chosen from 8 for a low energy and a wide gap. First the learned potential PET-MAD-S 1.6 quenched them from the melt at about 60 K/ps, with springs to keep hot anions from pairing. r²SCAN then aged each by keeping whichever of over 100 local disturbances lowered it, and r²SCAN+rVV10 relaxed it to zero stress. Plain r²SCAN then relaxed its atoms once more. Each site is a random O atom of a cell. The film only relaxes about the defect, and isn't melted or annealed with it, so an impurity that was there during growth may be bonded otherwise. Our plane-wave PAW DFT code relaxed each charge at fixed volume and spin, first in r²SCAN (500 eV) from distorted starts and from the neighbouring charges' structures, and then in HSE06 (450 eV) from the best of those, at the k-point (¼, ¼, ¼), with Γ too for the band edges. Spin–orbit coupling and zero-point motion are left out. Charged cells have Kumagai and Oba's correction, and vertical levels that of Gake et al., both in our own code, with the film's dielectric constants from perturbation theory in r²SCAN, at Γ in one to three of its cells.", "known_error": "In our tests, mostly on vacancies, H and main-group guests in oxides and nitrides, a site's thermodynamic level in HSE06 moved by 0.05 eV in VASP at the same structures (root mean square), by 0.2 in a cell four times as large, and by 0.2 with 60% more starts, which moved a mean of six sites by 0.1. Most hardly moved, and a few by 1 eV or more. Those starts moved HSE06's vertical levels by 0.4 eV, and formation energies in both HSE06 and r²SCAN by 0.2, apart from two sites in Si₃N₄. Where we compared them, HSE06's gaps of such cells lay from about 1.5 eV under measured ones (SiO₂ and AlN) to about 1 over (Nb₂O₅), so whether a level near an edge is in a real film's gap isn't settled.", "check_against_measurements": "In HSE06, eleven vertical levels in amorphous oxides were 0.9 eV from measured absorption, photoemission and detrapping energies (root mean square), which misses our bar of 0.6, though an absorption also has the attraction that these leave out. The error in a change was 1.2 eV, against 2.1 for predicting none. HSE06's thermodynamic levels in two silicate glasses failed against redox potentials in melts: under 80% of pairs were in order, and changes were worse than predicting none. A melt compensates each charge and these cells don't, and the errors follow the defect's charge, by about 1 eV for each unit.", "definitions": "A level is the Fermi level at which two relaxed charges are equal in energy, whatever barrier lies between them. A vertical level keeps the atoms of its first charge, and has no attraction between electron and hole. Each method's edges are its own highest filled and lowest empty levels of the same cell with nothing added. They can be tail states, and they and the film's own traps can lie on the miscoordinated atoms that a fast quench leaves. U is the level at which a charge gains an electron less that at which it loses one. It is given only at sites where every carrier is on or beside the defect, so its mean needn't be the difference of the mean levels. A carrier counts as spread if under about half of it lies in a sphere of 15 atoms' volume. So small a cell can't hold a shallow, hydrogen-like state. A state with no unpaired electron is spin-restricted. Each method has its own state of each charge, which is the lowest that it found, except that one with a spread carrier has to be 0.7 eV lower to count, and one with a carrier trapped elsewhere 0.5 eV. Charges that weren't tried can be lower, as the film itself can trap further carriers. A bond is any contact within 0.45 Å of the covalent radii's sum that no third atom bridges at over 80°. Formation energies have the Fermi level at the method's own valence edge, and exchange atoms with H₂ molecules and O₂ molecules. They leave out what the glass itself gained, where undoing the defect shows a gain. An atom's spin or share is that in its Voronoi cell.", "charges_tried": ["+1", "0", "−1"], "site": "2 of 6", "place_angstrom": [8.27, 4.38, 2.69], "bonds_of_the_O_that_was_there_in_r2scan": "In at 2.12, In at 2.14, In at 2.26 Å", "the_host_cells_atoms_by_number_of_bonds_in_r2scan": {"In": {"5": 19, "6": 22, "7": 1}, "O": {"3": 18, "4": 45}}, "structure_before_relaxing_made_from_the_r2scan_host": {"lattice_angstrom": [[11.011, 0.068, -0.165], [0.068, 11.144, -0.133], [-0.165, -0.133, 11.095]], "positions_angstrom": {"In1": [7.03, -0.02, 6.07], "In2": [4.35, 1.04, 2.38], "In3": [1.5, 3.74, 6.11], "In4": [4.07, 0.59, 5.66], "In5": [9.76, 1.9, 5.85], "In6": [2.06, 3.99, 1.46], "In7": [8.96, 6.76, 9.19], "In8": [4.43, 3.68, 4.16], "In9": [1.28, 1.37, 3.25], "In10": [10.32, 9.56, 10.02], "In11": [4.22, 0.92, 9.65], "In12": [7.34, 2.62, 3.41], "In13": [8.69, 1.76, 9.04], "In14": [-0.02, 4.13, 9.11], "In15": [7.25, 8.34, 1.1], "In16": [4.7, 8.83, 3.57], "In17": [3.18, 4.11, 9.5], "In18": [10.09, 4.4, 3.82], "In19": [7.63, 0.73, 0.72], "In20": [4.25, 5.98, 6.35], "In21": [1.49, 9.85, 4.96], "In22": [9.9, 9.94, 6.85], "In23": [6.92, 6.03, 3.45], "In24": [5.56, 6.45, 9.33], "In25": [1.92, 6.56, 4.07], "In26": [0.68, 6.75, 7.15], "In27": [6.13, 3.58, 0.26], "In28": [6.62, 7.95, 6.31], "In29": [1.81, 6.92, 10.54], "In30": [9.26, 10.92, 3.19], "In31": [5.74, 3.12, 7.5], "In32": [9.79, 3.22, 0.81], "In33": [9.64, 7.81, 4.27], "In34": [10.13, 6.5, 1.19], "In35": [7.06, 9.64, 9.37], "In36": [8.12, 4.97, 6.66], "In37": [1.24, 9.05, 1.87], "In38": [1.43, 0.95, 7.62], "In39": [1.14, 0.89, 10.77], "In40": [4.53, 5.98, 1.22], "In41": [3.15, 8.77, 7.74], "In42": [4.33, 9.76, 0.11], "O43": [5.11, 10.19, 2.05], "O44": [9.52, 5.24, 10.54], "O45": [8.65, 11.01, 9.92], "O46": [2.85, 0.16, 3.95], "O47": [2.54, 7.28, 6.13], "O48": [4.61, 4.86, 8.09], "O49": [2.59, 8.57, 3.64], "O50": [8.52, 7.2, 2.42], "O51": [8.08, 10.14, 1.71], "O52": [0.18, 7.49, 3.02], "O53": [2.35, 1.99, 9.32], "O54": [7.79, 3.33, 7.94], "O55": [5.53, 1.05, 7.16], "O56": [5.88, -0.08, 10.57], "O57": [8.72, 9.61, 4.87], "O58": [3.71, 6.19, 10.29], "O59": [3.35, 0.65, 0.51], "O60": [6.16, 1.99, 1.69], "O61": [5.39, 7.1, 4.83], "O62": [9.91, 8.45, 8.28], "O63": [7.83, 2.53, 10.87], "O64": [9.98, 5.62, 7.68], "O65": [6.4, 5.63, 0.02], "O66": [8.12, 6.62, 5.2], "O67": [0.27, 2.66, 4.56], "O68": [1.69, 4.87, 7.91], "O69": [3.0, 2.7, 2.93], "O70": [0.55, 10.55, 0.57], "O71": [0.06, 2.7, 7.42], "O72": [5.48, 9.96, 5.2], "O73": [7.41, 9.51, 7.35], "O74": [1.59, 7.82, 8.71], "O75": [5.72, 7.46, 2.23], "O76": [2.99, 4.85, 5.04], "O77": [5.36, 1.8, 4.26], "O78": [8.74, 3.63, 5.21], "O79": [0.32, 10.54, 3.27], "O80": [2.81, 2.13, 6.41], "O81": [2.68, 5.85, 2.25], "O82": [4.92, 7.66, 7.63], "O83": [0.08, 0.13, 6.09], "O84": [0.31, 5.56, 5.18], "O85": [8.73, 0.65, 7.25], "O86": [5.87, 4.4, 5.75], "O87": [5.76, 8.32, 10.48], "O88": [10.94, 4.69, 1.92], "O89": [8.12, 1.07, 4.62], "O90": [10.43, 2.46, 10.0], "O91": [9.04, 1.66, 2.17], "O92": [0.21, 7.83, 0.25], "O93": [3.97, 3.93, 0.47], "O94": [3.68, 10.12, 9.2], "O95": [0.08, 8.41, 5.86], "O96": [0.82, 2.22, 1.38], "O97": [8.41, 8.28, 10.51], "O98": [1.36, 4.76, 10.62], "O99": [7.26, 6.47, 7.96], "O100": [0.39, 10.95, 8.88], "O101": [2.91, 8.42, 0.78], "O102": [5.14, 2.74, 9.5], "O103": [5.55, 4.65, 2.72], "O104": [2.72, 10.44, 6.56], "H105": [8.27, 4.38, 2.69]}}, "gap_in_hse06_ev": 2.09, "gap_in_r2scan_ev": 1.08, "levels": [{"charges": "+1/0", "above_valence_edge_in_hse06_ev": null, "below_conduction_edge_in_hse06_ev": null, "notes_on_hse06": ["Here there is no value, as a carrier is spread over the cell at charge 0."]}, {"charges": "0/−1", "above_valence_edge_in_hse06_ev": null, "below_conduction_edge_in_hse06_ev": null, "notes_on_hse06": ["Here there is no value, as a carrier is spread over the cell at charge 0 and −1."]}], "states_in_hse06": [{"charge": "+1", "unpaired_electrons": 0, "lowest_of_the_charges_tried_at_fermi_levels": "throughout the gap", "formation_energy_in_hse06_ev": 0.26, "formation_energy_in_r2scan_ev": 1.3, "correction_included_in_hse06_ev": 0.07, "bonds_of_the_added_H": "In at 1.92 Å", "unpaired_electrons_tried_in_either_method": [0], "starts": {"HSE06": 2, "r²SCAN": 6}, "largest_force_ev_per_angstrom": 0.022, "relaxed_positions_of_atoms_that_moved_over_0.15_angstrom": {"In22": [9.79, 9.91, 6.74], "In23": [6.8, 6.19, 3.58], "In32": [9.9, 3.1, 0.8], "In40": [4.45, 6.19, 1.08], "O44": [9.58, 5.35, 10.41], "O50": [8.5, 7.05, 2.4], "O62": [9.85, 8.6, 8.3], "O78": [8.67, 3.67, 5.03], "O81": [2.87, 5.77, 2.39], "O93": [4.04, 4.07, 0.52], "O100": [0.49, 11.02, 8.98], "O103": [6.11, 4.37, 2.98], "H105": [8.67, 4.26, 2.52]}}, {"charge": "0", "unpaired_electrons": 1, "carriers": "some spread over the cell", "bonds_of_the_added_H": "In at 1.95 Å", "atoms_with_most_spin": [{"atom": "H105", "spin": 0.03}], "unpaired_electrons_tried_in_either_method": [1], "starts": {"HSE06": 3, "r²SCAN": 9}, "largest_force_ev_per_angstrom": 0.02, "relaxed_positions_of_atoms_that_moved_over_0.15_angstrom": {"In22": [9.78, 9.91, 6.73], "In23": [6.79, 6.18, 3.58], "In32": [9.89, 3.09, 0.82], "In40": [4.46, 6.19, 1.08], "O44": [9.58, 5.34, 10.41], "O50": [8.5, 7.02, 2.4], "O78": [8.67, 3.67, 5.02], "O81": [2.87, 5.77, 2.39], "O93": [4.04, 4.06, 0.52], "O100": [0.49, 11.03, 8.98], "O103": [6.11, 4.37, 2.97], "H105": [8.68, 4.18, 2.48]}}, {"charge": "−1", "unpaired_electrons": 0, "carriers": "some spread over the cell", "bonds_of_the_added_H": "In at 1.97 Å", "other_minima": [{"uncorrected_energy_over_this_in_hse06_ev": 0.82, "unpaired_electrons": 2, "carriers": "some trapped elsewhere in the film"}], "unpaired_electrons_tried_in_either_method": [0, 2], "starts": {"HSE06": 2, "r²SCAN": 15}, "largest_force_ev_per_angstrom": 0.029, "relaxed_positions_of_atoms_that_moved_over_0.15_angstrom": {"In22": [9.77, 9.9, 6.73], "In23": [6.79, 6.18, 3.58], "In32": [9.88, 3.08, 0.83], "In40": [4.45, 6.19, 1.08], "O44": [9.58, 5.34, 10.41], "O50": [8.5, 7.0, 2.39], "O78": [8.66, 3.66, 5.0], "O81": [2.87, 5.77, 2.39], "O93": [4.04, 4.06, 0.52], "O100": [0.48, 11.03, 8.97], "O103": [6.11, 4.36, 2.96], "H105": [8.69, 4.13, 2.43]}}]}